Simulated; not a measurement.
{"formula": "PbHgCdF6", "space_group": "P-31c", "property": "band gap", "method": {"name": "HSE06, without phonons or spin–orbit coupling, but for the values that name the coupling", "program": "dft", "known_error": "In our tests on 150 semiconductors to which it gave 1 to 4 eV, HSE06 missed the measured gap by 0.3 eV on average, and was up to about 1 eV too narrow in ionic ones."}, "notes": ["HSE06's band edges were sought on its k-mesh, at points where the ground state's bands lie at or near their edges, and where its own levels pointed to a narrower gap. So a place that symmetry doesn't fix is usually taken from those bands, and is only rough.", "The change that spin–orbit coupling makes to the gap is from HSE06 made self-consistent with it.", "In our tests on five halides of Tl or Pb, HSE06's gap with the coupling was 0.4 to 1.0 eV narrower than the measured one.", "Coordinates of k are in the reciprocal axes of the conventional cell."], "values": {"band_gap_eV": 3.87, "gap_type": "indirect", "valence_top_at": "near k = (0.67, −0.33, 0.49)", "conduction_bottom_at": "Γ", "least_direct_gap_eV": 4.42, "least_direct_gap_at": "Γ", "band_gap_with_spin_orbit_eV": 3.77, "least_direct_gap_with_spin_orbit_eV": 4.34}, "structure": {"cell": {"a": 5.992, "c": 9.925}, "sites": [["Pb", "2b", 0, 0, 0], ["Hg", "2c", "1/3", "2/3", 0.25], ["Cd", "2d", "2/3", "1/3", 0.25], ["F", "12i", 0.0099, 0.3488, 0.635]], "relaxed_in": "r²SCAN", "starting_structure": "a calculated one from the Alexandria database"}, "ground_state": {"method": "r²SCAN", "program": "dft", "energy_above_hull_meV_per_atom": 65, "band_gap_eV": 2.87, "band_gap_with_spin_orbit_eV": 2.78, "magnetic_order": "none"}, "run_times": {"this_property": ["HSE06 single point with band energies (18 atoms, 48 k-points, bands at 7 k-points): 48 s on 16 vCPUs (Intel Xeon).", "HSE06 single point (18 atoms, 18 k-points): 12 s on 16 vCPUs (Intel Xeon).", "HSE06+SOC single point (18 atoms, 18 k-points): 93 s on 16 vCPUs (Intel Xeon).", "Together these used 41 vCPU-minutes."]}}